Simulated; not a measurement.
{"formula": "RaMn(CO3)F2", "space_group": "P6_3/m", "property": "magnetic ordering temperature, exchange couplings and magnons", "method": {"name": "r²SCAN+U (U = 1.7 eV on Mn) fit to collinear orders' energies, with a classical Monte Carlo", "program": "The DFT code and UppASD 6.0.2", "known_error": "On oxides and fluorides with a U it was mostly too low, and came within a quarter of the measured ordering temperature for 7 of 9 in our first test but only 1 of 11 in a second, where it gave 0.1 to 2 times the measured one, and it was far too high for a ferromagnetic iodide."}, "notes": ["These values belong to the calculated collinear order, which may well not be the real one, and another order would have others.", "The couplings are from the energies of collinear orders, with the relaxed crystal held. 10 runs were made, in cells of up to 32 atoms. The k-meshes have 24 to 75 points.", "The model leaves out anisotropy, which can hold a collinear order against a small gain.", "The Curie–Weiss temperature is much rougher than an ordering temperature, and can have the wrong sign where couplings compete.", "A coupling's neighbours are the number of such pairs that an atom of its first site has, on average.", "With the same couplings, quantum spins S would have mean-field and Curie–Weiss temperatures (S + 1)/S times as large as these classical ones.", "With a U the couplings and magnons may still be too strong. Classical spins order too low, which can hide that in the temperature.", "The values leave out spin–orbit coupling.", "The remaining notes are on the crystal's structure and ground state.", "Nearly all the compounds of Ra from which the hull is built are copies of like elements' compounds, so a missing competing phase is likelier than usual.", "In our tests on oxides of divalent Mn or Ni, the gap in r²SCAN with a U was mostly too narrow, by up to 1.8 eV.", "r²SCAN+U can choose the wrong magnetic order, or give one to a crystal that really has none."], "caution": "Some of these results are doubtful; see the notes after them.", "structure": {"cell": {"a": 4.971, "c": 10.152}, "sites": [["Ra", "2b", 0, 0, 0], ["Mn", "2c", "1/3", "2/3", 0.25], ["C", "2d", "2/3", "1/3", 0.25], ["O", "6h", 0.378, 0.124, 0.25], ["F", "4f", "1/3", "2/3", 0.0474]], "relaxed_in": "r²SCAN+U (U = 1.7 eV on Mn)", "starting_structure": "a guess, made by putting other elements into another crystal's structure, with its cell estimated from like compounds, by learned potentials and a fit to DFT's volumes"}, "values": {"neel_temperature_K": null, "mean_field_temperature_K": null, "curie_weiss_temperature_K": -36, "model_keeps_the_order": false, "magnon_bandwidth_meV": null, "mean_spins_with_what_they_induce_μB": {"Mn": 5.0}, "chief_couplings": [{"pair": "Mn–Mn", "distance_Å": 4.97, "neighbours": 6, "spins": "67% opposed", "J_meV": -1.57}, {"pair": "Mn–Mn", "distance_Å": 5.83, "neighbours": 6, "spins": "33% opposed", "J_meV": 0.01}, {"pair": "Mn–Mn", "distance_Å": 7.66, "neighbours": 6, "spins": "opposed", "J_meV": 0.0}]}, "ground_state": {"method": "r²SCAN+U", "program": "dft", "energy_above_hull_meV_per_atom": 0, "magnetic_order": "antiferromagnetic"}, "notes_on_the_results": {"notes": ["They are fitted to E = −Σ J e·e over pairs of unit vectors, so a positive J favours parallel spins. There are 3 couplings, out to 7.7 Å, which take in those of longer bonds. The fit misses the energies by 0.00 meV per spin, where those energies span 6.3 meV per spin.", "All of one atom's couplings add up to: Mn +3.16 meV. In such a sum each counts as positive where it favours this order. In the model, parallel spins lie 6.3 meV per spin above this order, with the structure held.", "Cooled in UppASD, the model ends in a spiral or canted state, 0.77 meV per spin below this order. That gain is 32.9% of the cooled state's energy. In that state the Mn–Mn pairs at 4.97 Å that are parallel in this order have a mean cosine of −0.50, and the Mn–Mn pairs at 4.97 Å that are opposed in this order have a mean cosine of −0.50.", "In a classical Monte Carlo (UppASD) the cooled state orders at 6.5 K, against 18 K in mean field. Since that state isn't the collinear order that was calculated, neither of its temperatures is given as a value. In two directions or three the order has next to no stiffness against a slow twist, since its couplings are weak there, or cancel. The Monte Carlo's figure then rests on what little holds the order together, and on the shape of the sample that was simulated, so it isn't given as a value. Whether and where the real crystal orders would also depend on quantum fluctuations and on the anisotropy, which is left out."]}, "run_times": {"this_property": ["r²SCAN+U single point, 8 runs (32 atoms, spin-polarised): from 26 s (50 k-points) to 68 s (24 k-points) on 16 vCPUs (Intel Xeon), summing to 6.0 min.", "r²SCAN+U single point, 2 runs (16 atoms, 75 k-points, spin-polarised): 40 to 58 s each on 4 vCPUs (Intel Xeon).", "UppASD, classical Heisenberg Monte Carlo temperature scan with the model's ground state (4 spins and 36 couplings per cell, supercells of some thousands of spins): 4.8 min on 16 vCPUs (AMD EPYC).", "Together these used 3.0 vCPU-hours."]}}